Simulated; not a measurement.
{"subject": "Diffusion of one Ta adatom on Co(0001) under 3% of biaxial tension", "series": ["Adatoms on Co(0001) under 3% of biaxial tension, in which the adatom changes", "Ta adatoms on Co(0001), under strain, in which the biaxial strain changes"], "substrate": "The cell has Co₆₄ and one adatom, in 10.36 × 10.36 Å at 60°, and is 22.0 Å high. It was cut from the hcp crystal (a = 2.516 Å in RPBE, and r²SCAN+rVV10's c/a of 1.626), with close-packed rows along x, and its lowest 32 atoms are held. In RPBE the slab's moments of over 0.3 μB are all parallel. The clean slab was relaxed in each semilocal method, also from one random shake, which found nothing lower by over 0.02 eV. No other reconstruction was tried, whatever the real face does.", "method": {"RPBE": "Plane-wave PAW in the DFT code, with a cutoff of 420 eV (the middle of a smooth one), 3 × 3 k-points centred on Γ, Gaussian smearing of 0.15 eV extrapolated to zero, and a dipole correction. Spin is collinear, with a free moment. Each site and saddle is converged to 0.03 eV/Å on DFT's own forces, and each saddle's DFT curvature along its path is negative or nearly zero, unless a doubt says otherwise. Forces had an SCF tolerance of 1e-6 eV an atom, which is looser than the default. Each energy had the default, and the program's search for lower electronic states. In a magnetic slab that search keeps the order of the slab's moments.", "r²SCAN+rVV10": "Converged in the same way at its own lattice constant (-2.1%), with a cutoff of 510 eV. Its points began at RPBE's, and it had no search of its own for other sites or paths.", "search": "The learned potential PET-OMat-S v1.0.0, corrected to this case's 12 RPBE points, proposed the structures. From 6 unlike places it found 2 sites and traced 2 paths between sites, and 4 exchanges with one surface atom, of which DFT followed the lowest if it came within about 0.6 eV of the hops. Every energy here is DFT's, but which sites a saddle joins, and the stability of each point in other directions, rest on that corrected potential. An exchange that DFT didn't follow can still end far below the adatom's lowest site.", "left_out": "The energies have no zero-point or thermal part, and no spin–orbit coupling. The cell is neutral, and the surface has no defects but those named."}, "known_errors": ["No measurement on a strained, capped, alloyed or partly covered metal was compared. Against 87 measured barriers on flat faces, mostly of metals, r²SCAN+rVV10's median error is 26% (0.08 eV), more often too high than too low, which misses our mark of 20%. Between cases that share an adatom or a substrate and differ by over 0.1 eV, it has the right order in 169 of 186 pairs, with a mean error of 47% of the mean difference. The measurements have errors too, and those of different laboratories sometimes differ severalfold. On the 67 that all three have, the median errors are 25% in r²SCAN+rVV10, 26% in PBEsol and 19% in RPBE.", "Against 26 measured adsorption energies of metal atoms, nearly all on metals, r²SCAN+rVV10's median error is 26% (0.53 eV; always guessing the measured median gives 15%), and it binds too strongly in 21. That misses our mark of 10%.", "A harder search from other starts, begun on another potential, was made for 24 random cases of this sort. It changed none of 31 barriers by over 0.03 eV, and 2 more had a value in only one of the searches. Rearranged structures are only met by chance, and it met one over 0.1 eV below the usual search's lowest in 1 of those cases. In one its lowest site was 1.6 eV (20%) higher.", "In 15 random cases on flat metals, two more layers with a finer k-mesh and more vacuum changed barriers by a mean of 0.01 eV (2% of their mean size) and at most 0.03 eV, and adsorption energies by a mean of 0.04 eV (1% or less of their mean size) and at most 0.14 eV. In 1 case the larger cell gave no barrier. In one more the two cells' lowest sites were unlike structures, 2.8 eV apart.", "In 11 random cases on flat metals, a wider cell changed barriers by a mean of 0.01 eV (3% of their mean size) and at most 0.07 eV, and adsorption energies by a mean of 0.04 eV (1% of their mean size) and at most 0.11 eV. In one more the two cells' lowest sites were unlike structures, 1.1 eV apart."], "meanings": "An adsorption energy is from the clean slab and the free atom, and is negative where the atom binds. A barrier for hopping is the highest saddle on the lowest route that was found from the adatom's lowest site to a copy of it, less that site's energy. A structure counts as rearranged, and not as a site, if an atom of the slab has left its place, or if the adatom lies over 2 Å below where it would touch the slab from above (by covalent radii).", "energies_eV": {"barrier for hopping, in the easiest direction": {"RPBE": 0.304, "r²SCAN+rVV10": 0.299}, "adsorption energy": {"RPBE": -6.068, "r²SCAN+rVV10": -6.51}}, "rates_per_second": {"about": "At 25, 100, 250 and 400 °C, for crossing one copy of that saddle from the site that its barrier counts from, by transition-state theory with no tunnelling or recrossing. Every method takes RPBE's prefactors, which treat the adatom alone, on a held slab, as a quantum harmonic oscillator. The prefactors haven't been checked against measurements, and an error of 0.1 eV in a barrier changes a rate 49-fold at 25 °C and 5.6-fold at 400 °C.", "hopping, in the easiest direction": {"prefactor": "2.3e12, 2.3e12, 2.3e12, 2.3e12 (from vibrations of 2.2, 2.2 and 4.9 THz at the site, and 2.2 and 4.7 THz across the saddle)", "RPBE": "1.7e7, 1.8e8, 2.7e9, 1.2e10", "r²SCAN+rVV10": "2.0e7, 2.1e8, 3.0e9, 1.3e10"}}, "routes_in_RPBE": {"barrier for hopping, in the easiest direction": "Routes of this height span the whole plane. On the corrected potential one of them has 2 moves, of 1.5 and 1.5 Å, and advances by (-2.6, 0.0) Å."}, "sites_and_saddles_in_RPBE": {"lowest site": {"place": "an hcp hollow (above an atom of the second layer)", "nearest_neighbours_A": "3 Co at 2.28", "height_over_the_clean_slab's_outermost_atom_A": 1.65, "most_displaced_atom_of_the_slab": "Co, by 0.10 Å", "adatom's_Bader_charge_e": 0.66, "adatom's_Hirshfeld_moment_muB_along_the_top_layer's": -0.8, "change_in_the_work_function_eV": -0.75, "atoms_around_the_adatom_A": "Ta 0.00 0.00 0.00; Co 0.00 1.59 -1.63; Co 1.38 -0.80 -1.63; Co -1.38 -0.80 -1.63; Co 2.56 1.48 -1.61; Co -2.56 1.48 -1.61; Co 0.00 -2.96 -1.61; Co 0.00 0.00 -3.58"}, "saddle of the hop": {"energy_over_the_lowest_site_eV": 0.304, "place": "0.2 Å from an fcc hollow (above no atom of the second layer)", "nearest_neighbours_A": "2 Co at 2.26, 1 Co at 2.37", "height_over_the_clean_slab's_outermost_atom_A": 1.7, "most_displaced_atom_of_the_slab": "Co, by 0.11 Å", "adatom's_Bader_charge_e": 0.65, "adatom's_Hirshfeld_moment_muB_along_the_top_layer's": -0.88, "change_in_the_work_function_eV": -0.76, "adatom's_rough_share_of_the_motion_along_the_path": 0.82, "atoms_around_the_adatom_A": "Ta 0.00 0.00 0.00; Co 1.16 0.96 -1.69; Co -0.25 -1.48 -1.69; Co -1.49 0.86 -1.63; Co 2.34 -1.35 -1.66; Co -0.20 3.10 -1.67; Co -2.78 -1.37 -1.67; Co 1.09 -0.63 -3.64; Co -0.20 1.62 -3.64; Co -1.50 -0.63 -3.64; Co 3.68 0.86 -1.70; Co 1.09 -3.62 -1.70"}, "other site 1": {"energy_over_the_lowest_site_eV": 0.299, "place": "an fcc hollow (above no atom of the second layer)", "nearest_neighbours_A": "3 Co at 2.29", "height_over_the_clean_slab's_outermost_atom_A": 1.72, "most_displaced_atom_of_the_slab": "Co, by 0.07 Å", "adatom's_Bader_charge_e": 0.65, "adatom's_Hirshfeld_moment_muB_along_the_top_layer's": -0.88, "change_in_the_work_function_eV": -0.78, "atoms_around_the_adatom_A": "Ta 0.00 0.00 0.00; Co 1.34 0.77 -1.68; Co -1.35 0.77 -1.68; Co -0.01 -1.56 -1.68; Co -0.01 2.96 -1.69; Co 2.56 -1.49 -1.69; Co -2.57 -1.49 -1.69; Co 0.00 1.50 -3.66; Co 1.29 -0.75 -3.66; Co -1.30 -0.75 -3.66"}}, "clean_surface": {"work_function_eV": {"RPBE": 4.61, "r²SCAN+rVV10": 4.91}, "top_layer's_d_band_centre_from_the_Fermi_level_eV": {"RPBE": {"Co": -1.32}}, "largest_Hirshfeld_moment_of_an_atom_muB": {"RPBE": 1.84, "r²SCAN+rVV10": 1.9}}, "free_atom": {"moment_muB": {"RPBE": 3.0, "r²SCAN+rVV10": 3.0}}, "run_times": ["r²SCAN+rVV10 relaxation of a bulk metal in the DFT code (2 atoms): 14 s on 8 vCPUs (AMD EPYC).", "r²SCAN+rVV10 relaxation of a clean slab (64 atoms): 329 s on 16 vCPUs (AMD EPYC).", "RPBE relaxation of a bulk metal in the DFT code (2 atoms): 13 s on 8 vCPUs (AMD EPYC).", "RPBE relaxation of a clean slab, 2 runs (64 atoms): 28 to 183 s each on 16 vCPUs (AMD EPYC).", "search for sites and paths on the learned potential PET-OMat-S v1.0.0 (65 atoms): 243 s on 8 vCPUs (AMD EPYC).", "RPBE single points that steer the search in the DFT code, 2 runs (65 atoms): 384 to 473 s each on 16 vCPUs (AMD EPYC 9755, Intel Xeon).", "search for sites and paths on the learned potential PET-OMat-S v1.0.0, corrected to the DFT points so far, 2 runs (65 atoms): 129 to 152 s each on 8 vCPUs (AMD EPYC).", "RPBE points that settle a minimum, and its search for lower states, in the DFT code, 2 runs (65 atoms): 315 to 354 s each on 16 vCPUs (AMD EPYC, Intel Xeon).", "RPBE points that settle a saddle, and its search for lower states, in the DFT code (65 atoms): 541 s on 16 vCPUs (Intel Xeon).", "RPBE single point of a clean slab, with the search for lower states, in the DFT code (64 atoms): 162 s on 16 vCPUs (AMD EPYC).", "RPBE states of a free atom in the DFT code (1 atoms): 17 s on 8 vCPUs (AMD EPYC).", "RPBE single points for the adatom's vibrations in the DFT code, 2 runs (65 atoms): 359 to 824 s each on 16 vCPUs (AMD EPYC, Intel Xeon).", "r²SCAN+rVV10 single point of a clean slab, with the search for lower states, in the DFT code (64 atoms): 277 s on 16 vCPUs (AMD EPYC).", "r²SCAN+rVV10 states of a free atom in the DFT code (1 atoms): 64 s on 8 vCPUs (AMD EPYC).", "r²SCAN+rVV10 points that settle a minimum, and its search for lower states, in the DFT code, 2 runs (65 atoms): 481 to 868 s each on 16 vCPUs (AMD EPYC, Intel Xeon).", "r²SCAN+rVV10 points that settle a saddle, and its search for lower states, in the DFT code (65 atoms): 1,527 s on 16 vCPUs (Intel Xeon)."]}